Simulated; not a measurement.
{"formula": "Ca2Ge", "space_group": "Pnma", "property": "the gap and the moments in a hybrid functional", "method": {"name": "a hybrid functional, starting from the crystal as relaxed in r²SCAN", "program": "dft", "settings": {"hybrid": "PBE0"}, "run_in": "PBE0", "as_run": ["The DFT code calculated the crystal as relaxed in r²SCAN, with no atom moved, in PBE0, which has 25% exact exchange at every range, with the rest of exchange and correlation from PBE."], "in_general": "Bands and any moments are made self-consistent in the hybrid from the ground state's magnetic order, with atoms held and without spin–orbit coupling. The less a crystal screens, the more exact exchange it needs. In our tests against 125 nonmagnetic solids' measured gaps, HSE06 was mostly nearer where PBE0 gave under 5 eV, which averaged 0.5 too wide. PBE0 was nearer above. Beyond 6.5 eV both fell short. The DFT code gives the levels and the moments, and our own scripts find the band edges among them.", "caveats": ["This is the usual orthorhombic Ca₂Ge. A hexagonal structure has also been reported, whose bonds are implausible."]}, "notes": ["The DFT code calculated the crystal as relaxed in r²SCAN, with no atom moved, in PBE0, which has 25% exact exchange at every range, with the rest of exchange and correlation from PBE."], "values": {"band_gap_by_PBE0_in_eV": 1.32}, "structure": {"cell": {"a": 7.654, "b": 4.832, "c": 9.015}, "sites": [["Ca", "4c", 0.0188, 0.25, 0.1768], ["Ca", "4c", 0.1531, 0.25, 0.5757], ["Ge", "4c", 0.2536, 0.25, 0.8966]], "relaxed_in": "r²SCAN", "starting_structure": "a calculated one from the Materials Project"}, "notes_on_the_results": {"notes": ["Band gap (PBE0): 1.32 eV, direct, at Γ. r²SCAN's own gap is 0.60 eV, and direct."]}, "run_times": {"this_calculation": ["PBE0 single point (12 atoms, 54 k-points): 23 s on 16 vCPUs (AMD EPYC).", "PBE0 single point with band energies (12 atoms, 54 k-points, bands at 6 k-points): 40 s on 16 vCPUs (AMD EPYC).", "Together these used 17 vCPU-minutes."]}}